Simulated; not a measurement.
{"formula": "Ba3MoN3", "space_group": "P6_3/m", "property": "plasma frequency and Fermi velocity", "method": {"name": "r²SCAN+rVV10", "program": "The DFT code and BoltzTraP2 26.3.1", "known_error": "In our tests on 28 metals, its plasma frequencies missed the measured ones by 13% in the median and were mostly too high, most of all in the magnets Fe and FeSn, at 1.7 and 2.6 times the measured."}, "caution": "Some of these results are doubtful; see the notes after them.", "values": {"plasma_frequency_eV": null, "rms_fermi_velocity_1e5_m_per_s": null, "resistivity_times_mean_free_path_1e-16_ohm_m2": null}, "structure": {"cell": {"a": 8.358, "c": 5.559}, "sites": [["Ba", "6h", 0.3565, 0.0915, 0.25], ["Mo", "2c", "1/3", "2/3", 0.25], ["N", "6h", 0.1234, 0.6862, 0.25]], "relaxed_in": "r²SCAN+rVV10", "starting_structure": "a calculated one from the Materials Project"}, "ground_state": {"method": "r²SCAN+rVV10", "program": "dft", "energy_above_hull_meV_per_atom": 17, "magnetic_order": "none"}, "notes_on_the_results": {"notes": ["The sums over the Fermi surface are at 300 K, without spin–orbit coupling. The plasma frequency is Drude's, unscreened. All electrons are taken to have one mean free path λ, which isn't calculated. Correlations that make electrons heavier are left out. The figures below failed a check, so they are only a guide, and aren't given as values.", "The plasma frequency is 0.25 eV in the ab plane and 2.08 along c, with a root mean square of 1.22. The root-mean-square velocity is 3.26 × 10⁵ m/s. On their own k-mesh, these sums have 0.13 states per eV and atom at the Fermi level.", "The resistivity times λ is 2400 × 10⁻¹⁶ Ω m² in the ab plane and 39.0 along c, with a harmonic mean of 113. A product of over 999 isn't given as a value, since it is only rough, and the k-mesh's noise can make it far too low.", "These figures aren't settled: between the two densest k-meshes that were used, the lowest, the middle and the highest plasma frequency differ by 0.00, 0.00 and 0.45 eV, and their root mean square by 21%.", "These figures fail our check of the slopes at some points, where the interpolated ones are about 6% too steep.", "The remaining notes are on the crystal's structure and ground state.", "The ground state's bands, in r²SCAN+rVV10, touch or overlap only slightly, and that functional can close a real gap."]}, "run_times": {"this_property": ["r²SCAN+rVV10 single point with band energies, 19 runs (14 atoms, 96 k-points): from 9 s (bands at 40 k-points) to 2.9 min (bands at 1,932 k-points) on 16 vCPUs (Intel Xeon), summing to 17 min.", "BoltzTraP2, band interpolation and Boltzmann transport, 5 runs (14 atoms, 2 bands): from 2 s (40 irreducible k-points) to 12 s (1,394 irreducible k-points) on 4 vCPUs (AMD EPYC), summing to 21 s.", "BoltzTraP2, band interpolation and Boltzmann transport, 2 runs (14 atoms, 2 bands): 50 s (3,864 irreducible k-points) and 8.0 min (11,016 irreducible k-points) on 32 vCPUs (AMD EPYC).", "Together these used 9.4 vCPU-hours."]}}